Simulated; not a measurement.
{"formula": "AgInS2", "space_group": "I-42d", "property": "Seebeck coefficient against doping and temperature", "of": {"carriers": "electrons"}, "method": {"name": "Boltzmann equation at a constant relaxation time, on HSE06's bands with spin–orbit coupling, as our own script fitted them to its levels and r²SCAN's", "program": "The DFT code and BoltzTraP2 26.3.1", "known_error": "In our tests on 16 doped crystals with gaps under 1 eV in r²SCAN, it missed 66 measured coefficients by 20 μV/K in the median, and nine in ten by under 70."}, "notes": ["BoltzTraP2 interpolated the bands from 121 k-points that symmetry leaves distinct, and misses further points near the edges by about 2 meV.", "Each mass is that of one parabolic band with as many electrons and the same conductivity or Seebeck coefficient.", "The values without an axis are for grains of all orientations side by side.", "While one sign of carrier conducts, the coefficient depends on how the relaxation time changes with energy, and not on its length. The second set of values has scattering in proportion to the density of states, which in doped crystals missed measurements by more, nearly always falling short, and sometimes had the wrong sign.", "The highest power factor is sought among the dopings of 10¹⁷ to 10²¹ per cm³ that give the coefficient the carriers' own sign, and leave the Fermi level within 0.5 eV of the gap.", "Doping only moves the Fermi level in the static crystal's bands, which is crude at 10²¹ per cm³. Phonon drag and polarons are left out, and whether the crystal can be so doped or so heated isn't calculated.", "The remaining notes are on the crystal's structure and ground state.", "r²SCAN puts Cu's and Ag's filled d levels too high, so such a compound's gap is typically 0.6 to 1.1 eV too narrow, and can close."], "caution": "Some of these results are doubtful; see the notes after them.", "structure": {"cell": {"a": 5.898, "c": 11.327}, "sites": [["Ag", "4a", 0, 0, 0], ["In", "4b", 0, 0, 0.5], ["S", "8d", 0.2619, 0.25, 0.125]], "relaxed_in": "r²SCAN", "starting_structure": "a measured one from the Crystallography Open Database"}, "values": {"net_doping_per_cm3": [1e+18, 1e+19, 1e+20, 1e+21], "seebeck_coefficient_microvolt_per_K": {"300 K": [-266, -102, -28, null], "600 K": [-357, -174, -55, null], "900 K": [-414, -224, -82, null]}, "seebeck_coefficient_with_scattering_by_density_of_states_microvolt_per_K": {"300 K": [-215, -65, -8, null], "600 K": [-301, -123, -19, null], "900 K": [-353, -166, -33, null]}, "seebeck_coefficient_by_axis_microvolt_per_K": {"a": {"300 K": [-266, -102, -28, null], "600 K": [-358, -174, -55, null], "900 K": [-414, -224, -82, null]}, "c": {"300 K": [-266, -102, -28, null], "600 K": [-357, -173, -55, null], "900 K": [-414, -224, -82, null]}}, "conductivity_over_relaxation_time_1e18_per_ohm_m_s": {"300 K": [0.16, 1.5, 11, null], "600 K": [0.15, 1.4, 11, null], "900 K": [0.14, 1.3, 11, null]}, "conductivity_over_relaxation_time_by_axis_1e18_per_ohm_m_s": {"a": {"300 K": [0.16, 1.5, 11, null], "600 K": [0.14, 1.4, 11, null], "900 K": [0.13, 1.3, 10, null]}, "c": {"300 K": [0.17, 1.5, 11, null], "600 K": [0.15, 1.5, 11, null], "900 K": [0.14, 1.4, 11, null]}}, "undoped_seebeck_coefficient_microvolt_per_K": {"900 K": -591}, "undoped_seebeck_coefficient_with_scattering_by_density_of_states_microvolt_per_K": {"900 K": -825}, "undoped_seebeck_coefficient_by_axis_microvolt_per_K": {"a": {"900 K": -590}, "c": {"900 K": -593}}, "undoped_conductivity_over_relaxation_time_1e18_per_ohm_m_s": {"900 K": 0.00057}, "undoped_conductivity_over_relaxation_time_by_axis_1e18_per_ohm_m_s": {"a": {"900 K": 0.00056}, "c": {"900 K": 0.00059}}, "undoped_carriers_of_each_sign_per_cm3": {"900 K": 3600000000000000.0}, "fermi_level_above_the_conduction_band_bottom_eV": {"300 K": [-0.01, 0.09, 0.38, null], "600 K": [-0.08, 0.06, 0.37, null], "900 K": [-0.18, 0.02, 0.35, null]}, "conductivity_mass_in_electron_masses": {"300 K": [0.18, 0.19, 0.25, null], "600 K": [0.19, 0.2, 0.26, null], "900 K": [0.21, 0.21, 0.27, null]}, "seebeck_mass_in_electron_masses": {"300 K": [0.17, 0.17, 0.2, null], "600 K": [0.17, 0.18, 0.2, null], "900 K": [0.18, 0.18, 0.21, null]}, "highest_power_factor_over_relaxation_time_1e10_W_per_m_K2_s": {"300 K": 1.6, "600 K": 4.4, "900 K": 7.9}, "doping_at_that_power_factor_per_cm3": {"300 K": 6e+18, "600 K": 2e+19, "900 K": 4e+19}, "seebeck_coefficient_at_that_power_factor_microvolt_per_K": {"300 K": -132, "600 K": -135, "900 K": -135}, "gap_of_these_bands_eV": 1.48}, "ground_state": {"method": "r²SCAN", "program": "dft", "energy_above_hull_meV_per_atom": 0, "magnetic_order": "none"}, "notes_on_the_results": {"notes": ["The bands are r²SCAN's, corrected by a fit to HSE06's own levels at 53 k-points. Near the edges the fit misses a point that is left out of it by about 2 meV, on average.", "The bands have a gap of 1.48 eV, against a gap of 0.81 eV in r²SCAN with spin–orbit coupling.", "Within 0.3 eV of their bottom, the conduction bands have minima at Γ (one valley).", "The undoped values hang on the gap, and the coefficient above all on the assumption that electrons and holes have the same relaxation time. At 900 K they hold only for a perfect crystal, since a real one's defects can outnumber so few carriers. At 900 K the coefficient can be tens of μV/K off, since the sums count no state over 18 kT from the Fermi level. At 300 and 600 K the gap is too wide for the sums to give them.", "A null Seebeck coefficient at one doping is where the Fermi level would lie over 0.5 eV beyond the gap, which wasn't calculated."]}, "run_times": {"this_property": ["r²SCAN+SOC single point with band energies, 5 runs (8 atoms, 5×5×5 k-mesh): from 14 s (bands at 27 k-points) to 31 s (bands at 41 k-points) on 16 vCPUs, summing to 1.8 min.", "r²SCAN+SOC single point with band energies (8 atoms, 5×5×5 k-mesh, bands at 4 k-points): 42 s on 4 vCPUs (Intel Xeon).", "Gaussian-process model of a hybrid's correction to the bands, 3 runs: 1 to 2 s each on 4 vCPUs (Intel Xeon), summing to 5 s.", "HSE06+SOC single point with band energies, 2 runs (8 atoms, 16 k-points, light settings): 3.6 min (bands at 20 k-points) and 11 min (bands at 28 k-points) on 16 vCPUs (AMD EPYC).", "BoltzTraP2, band interpolation and Boltzmann transport (8 atoms, 10 bands, 121 irreducible k-points): 7 s on 4 vCPUs (Intel Xeon).", "BoltzTraP2, band interpolation and search for valleys (8 atoms, 10 bands, 121 irreducible k-points): 8 s on 4 vCPUs (Intel Xeon).", "Together these used 4.4 vCPU-hours."]}}